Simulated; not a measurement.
{"formula": "AuH3SI3", "space_group": "Pc", "property": "Bader charges", "method": {"name": "r²SCAN+rVV10, with Bader's analysis of the density", "program": "our DFT code", "known_error": "In our tests on over 100 crystals, our DFT code's and VASP's mean charges of an element differed by 0.01 e in the median, and by about 0.3 e at most, in perchlorates, where our DFT code's match a calculation with all the electrons."}, "notes": ["Sites are numbered by element in the order of the structure's list, and are given only where an element's atoms differ by 0.05 e or more.", "A Bader charge is not an oxidation state: in a salt it's usually smaller, and in an alloy it also counts how the atoms share the space.", "Our own script averages the atoms' charges, and gives any maximum of the density on a bond between two like atoms of a non-metal or metalloid to those atoms.", "Electrons between the atoms, as in an electride, count as an atom's unless the density has a maximum there.", "The values leave out spin–orbit coupling."], "values": {"mean_charges_e": {"Au": 0.07, "H": 0.15, "S": 0.19, "I": -0.24}, "charges_of_unlike_sites_e": {"H1": 0.17, "H2": 0.18, "H3": 0.11}, "mean_basin_volumes_Å3": {"Au": 22.9, "H": 5.6, "S": 26.1, "I": 43.8}}, "structure": {"cell": {"a": 5.662, "b": 8.122, "c": 8.592, "beta": 92.67}, "sites": [["Au", "2a", 0, 0.249, 0], ["H", "2a", 0.3083, 0.161, 0.4216], ["H", "2a", 0.3153, 0.3541, 0.5722], ["H", "2a", 0.5369, 0.1614, 0.608], ["S", "2a", 0.4817, 0.2656, 0.488], ["I", "2a", 0.0136, 0.4978, 0.1993], ["I", "2a", 0.4996, 0.2434, 0.997], ["I", "2a", 0.9821, 0.0003, 0.3018]], "relaxed_in": "r²SCAN+rVV10", "starting_structure": "a calculated one from the Alexandria database"}, "ground_state": {"method": "r²SCAN+rVV10", "program": "our DFT code", "energy_above_hull_meV_per_atom": 0, "magnetic_order": "none"}, "notes_on_the_results": {"notes": ["The remaining notes are on the crystal's structure and ground state.", "The crystal's relaxation began in space group P1 with 16 atoms in the primitive cell, and ended within 0.03 Å of the higher symmetry of space group Pc."]}, "run_times": {"this_property": ["Our DFT code, r²SCAN+rVV10 single point with Bader charges (16 atoms, 216 k-points): 52 s on 16 vCPUs (Intel Xeon)."]}}